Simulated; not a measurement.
{"formula": "Ta4GaC3", "space_group": "P6_3/mmc", "property": "orbital make-up of the electronic states", "method": {"name": "r²SCAN, with Löwdin's projections of the states", "program": "our DFT code", "known_error": "In our tests on 61 crystals, our DFT code and VASP agreed within 0.05 eV on a centre and 1 point on a share nine times in ten, but another choice of orbitals often changes a share by 10 to 60% of itself, and typically moves a centre by 0.1 eV, or by 0.3 for an early metal's d and 0.7 for a metal's p."}, "notes": ["Our DFT code projects the states on free atoms' orbitals, made orthogonal by Löwdin's method, and our own script averages over energy, so counts and shares are approximate.", "A shell's centre is the mean energy of the middle 80% of its filled states, over all its element's atoms, and its marks are the means around their 10% and 90% points. Its count includes its share of the bonds, so a formally empty shell has one too.", "Energies are from the Fermi level, and states are counted down to −17 eV. A shell may have gaps between its marks, so its centre is a mean and needn't be a level. Weight in a distant band can pull a mark far out, and the centre too.", "Densities of states are of both spins, and are converged to about 5%, except beside narrow peaks and in dips. Those at the Fermi level are averaged over about 0.1 eV, so beside a steep edge they take in its tail.", "The rest of the states lies in shells that aren't named, such as most elements' outer s, or in no orbital, as between the atoms. Most metals' empty p shells aren't projected on, so their neighbours' counts and shares take in part of that weight.", "These states are calculated without spin–orbit coupling, which would split Ta 5d."], "values": {"filled_shells": {"Ta 5d": {"electrons_per_atom": 3.8, "centre_eV": -4.48, "lower_mark_eV": null, "upper_mark_eV": -1.1}, "Ga 4s": {"electrons_per_atom": 1.1, "centre_eV": -7.08, "lower_mark_eV": -9.6, "upper_mark_eV": -3.8}, "Ga 4p": {"electrons_per_atom": 2.2, "centre_eV": -3.72, "lower_mark_eV": -8.2, "upper_mark_eV": -1.9}, "C 2p": {"electrons_per_atom": 3.3, "centre_eV": -5.33, "lower_mark_eV": -7.4, "upper_mark_eV": -2.8}}, "states_at_the_fermi_level_per_eV_per_atom": 0.3, "mean_states_per_eV_per_atom_in_ranges_from_the_fermi_level": {"−1.5 to 0 eV": 0.25, "−0.3 to 0 eV": 0.27, "0 to 0.3 eV": 0.33, "0 to 1.5 eV": 0.44}, "shares_at_the_fermi_level_percent": {"Ta 5d": 75, "C 2p": 12, "Ga 4p": 7, "Ga 4s": 2, "the rest": 4}, "states_at_the_fermi_level_per_eV_per_atom_of_its_element": {"Ta 5d": 0.45, "Ga 4s": 0.052, "Ga 4p": 0.17, "C 2p": 0.098}}, "structure": {"cell": {"a": 3.137, "c": 23.811}, "sites": [["Ta", "4e", 0, 0, 0.159], ["Ta", "4f", "1/3", "2/3", 0.0561], ["Ga", "2c", "1/3", "2/3", 0.25], ["C", "2a", 0, 0, 0], ["C", "4f", "1/3", "2/3", 0.6092]], "relaxed_in": "r²SCAN", "starting_structure": "a calculated one, made by putting other elements into a structure from the Materials Project or the Crystallography Open Database and relaxing it with the learned potential PET-OMat"}, "ground_state": {"method": "r²SCAN", "program": "our DFT code", "energy_above_hull_meV_per_atom": 0, "magnetic_order": "none"}, "notes_on_the_results": {"notes": ["Part of Ta 5d lies far down, among the s bands, which pull its lower mark down to −10.2 eV, so that isn't given as a value.", "Within 1.5 eV of the Fermi level the density of states, per eV and atom and averaged over about 0.1 eV, is highest (0.66) at +0.85 eV. Within 1.5 eV of the Fermi level it is lowest (0.050) at −0.65 eV."]}, "run_times": {"this_property": ["Our DFT code, r²SCAN single point with density of states (16 atoms, 507 k-points, 1,728-point k-mesh for the density of states): 20 s on 16 vCPUs (AMD EPYC)."]}}